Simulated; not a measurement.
{"formula": "RbNa2AgF8", "space_group": "P-1", "property": "band gap", "method": {"name": "HSE06, without phonons or spin–orbit coupling", "program": "dft", "known_error": "We have no test on such magnets, and in our tests on 44 magnetic insulators of 3d metals HSE06 missed the measured gap by 0.7 eV on average."}, "notes": ["Whether the gap is direct is judged in the zone of the magnetic cell, which is twice as large as the crystal's primitive cell and folds its bands.", "The remaining notes are on the crystal's structure and ground state.", "r²SCAN can choose the wrong magnetic order, or give one to a crystal that really has none."], "caution": "The crystal's structure or ground state is in some doubt; see the notes after the results.", "values": {"band_gap_eV": 2.32, "gap_type": "indirect", "least_direct_gap_eV": 2.36, "sizes_of_the_largest_moments_within_atomic_spheres_μB": {"F": 0.48, "Ag": 0.38}}, "structure": {"cell": {"a": 4.961, "b": 4.856, "c": 7.731, "alpha": 95.36, "beta": 95.66, "gamma": 91.69}, "sites": [["Rb", "1a", 0, 0, 0], ["Na", "2i", 0.4662, 0.4772, 0.723], ["Ag", "1b", 0, 0, 0.5], ["F", "2i", 0.1553, 0.7821, 0.3178], ["F", "2i", 0.2345, 0.3095, 0.4653], ["F", "2i", 0.3038, 0.4972, 0.9988], ["F", "2i", 0.2906, 0.9086, 0.7029]], "relaxed_in": "r²SCAN", "starting_structure": "a calculated one from the Alexandria database"}, "ground_state": {"method": "r²SCAN", "program": "dft", "energy_above_hull_meV_per_atom": 52, "band_gap_eV": 0.82, "magnetic_order": "antiferromagnetic"}, "notes_on_the_results": {"notes": ["The remaining notes are on the crystal's structure and ground state.", "Started from a learned potential's guess instead, DFT relaxes the crystal into another form, with space group P-1 and 14.66 Å³ per atom, which is 10 meV per atom lower, and which the energy above the hull doesn't count."]}, "run_times": {"this_property": ["HSE06 single point with band energies (24 atoms, 3×3×3 k-mesh, bands at 7 k-points, spin-polarised): 82 s on 16 vCPUs (Intel Xeon)."]}}